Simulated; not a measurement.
{"formula": "CsAgPaTe3", "space_group": "P2_1/m", "property": "relaxed structure and formation energy", "method": {"name": "r²SCAN+rVV10", "program": "dft", "known_error": "On compounds of Pa to Cm in our tests, with or without rVV10, it missed over 50 measured formation enthalpies by 0.07 to 0.08 eV per atom and 147 volumes by 2.2% on average. Its competing phases and elements may have used any of our builds. Put on one zero, their energies agreed within 0.13 meV per atom in nine of ten, but about one magnetic run in fifty ended in another state."}, "notes": ["A learned potential took the relaxation's first steps, and DFT finished it. No distortion of lower symmetry was looked for, except any that an order of spins or orbitals brings, so the crystal may be unstable against one.", "The values with spin–orbit coupling rest on a further run, with no atom moved and the spins started along c. All the others leave it out. With Pa to Cm we haven't tested the coupling's effect on the formation energy against measurement, and it can differ much between functionals and between programs.", "The hull is built from a list of measured and predicted phases of these elements, in the same method. Most of those were relaxed by a learned potential and then loosely by DFT, which in a few left the potential's cell as it was.", "In our tests the cohesive energies of 22 transition metals missed by 0.4 eV per atom on average, and a compound carries its elements' errors in proportion.", "In our tests the cohesive energies of Th to Cm missed by up to 1 eV per atom.", "A label such as Te1 counts that element's sites, in the structure's order.", "The formation energy is relative to bcc Cs, fcc Ag, tetragonal Pa and trigonal Te.", "Our list of phases has no other structure of this formula, so none was compared.", "Few compounds of Pa have been made, so a missing competing phase is likelier than usual.", "A partly filled 5f shell has several states in r²SCAN, and a calculation can end in one that is up to 0.1 eV per atom above the lowest, with another gap and another ranking of the magnetic orders.", "The moments on protactinium are the spins alone, without the orbital moment, which opposes the spin and is usually as large or larger. The real moments on protactinium, and their order, may be quite different, or they may vanish.", "Protactinium has no stable isotope, so this crystal is radioactive.", "Its gap is called direct or indirect in the zone of the magnetic cell, which is twice as large as the crystal's primitive cell and folds its bands.", "With moments on an open 5f shell, the gap in r²SCAN+rVV10 was typically one to two thirds of HSE06's in our tests, both without spin–orbit coupling, which may narrow them.", "With spin–orbit coupling a gap in r²SCAN+rVV10 is usually too narrow, so it needn't be nearer the real one than the gap without.", "r²SCAN+rVV10 can choose the wrong magnetic order, or give one to a crystal that really has none."], "caution": "Some of these results are doubtful; see the notes after them.", "structure": {"cell": {"a": 9.955, "b": 4.533, "c": 10.777, "beta": 111.01}, "sites": [["Cs", "2e", 0.2225, 0.25, 0.2607], ["Ag", "2e", 0.0797, 0.25, 0.5929], ["Pa", "2e", 0.6888, 0.25, 0.1589], ["Te", "2e", 0.112, 0.25, 0.8668], ["Te", "2e", 0.5318, 0.25, 0.8486], ["Te", "2e", 0.771, 0.25, 0.4558]], "relaxed_in": "r²SCAN+rVV10", "before_relaxation": {"source": "a calculated one from the Alexandria database", "space_group": "P2_1/m", "cell": {"a": 10.201, "b": 4.5, "c": 11.015, "beta": 112.76}, "sites": [["Cs", "2e", 0.2193, 0.25, 0.2579], ["Ag", "2e", 0.0815, 0.25, 0.5974], ["Pa", "2e", 0.6823, 0.25, 0.157], ["Te", "2e", 0.121, 0.25, 0.8675], ["Te", "2e", 0.5323, 0.25, 0.8505], ["Te", "2e", 0.7718, 0.25, 0.4523]]}}, "values": {"formation_energy_eV_per_atom": -0.988, "energy_above_hull_meV_per_atom": 3, "cohesive_energy_eV_per_atom": 4.04, "band_gap_eV": 0.72, "gap_is_direct": false, "least_direct_gap_eV": 0.73, "density_g_per_cm3": 6.25, "volume_Å3_per_atom": 37.83, "magnetic_order": "antiferromagnetic", "kind_of_order_is_decided_in_this_method": true, "net_moment_μB_per_formula_unit": 0.0, "formation_energy_with_spin_orbit_eV_per_atom": -0.983, "band_gap_with_spin_orbit_eV": 0.54, "dimensions_of_bonding": 3, "is_polar": false, "nearest_neighbours_Å": {"Ag–Te": 2.85, "Pa–Te": 3.01, "Cs–Te": 3.79}, "neighbours": {"Cs": "7 Te at 3.79 to 3.99 Å", "Ag": "4 Te (1 at 2.85, 2 at 2.86 and 1 at 2.89 Å), 2 Ag at 3.06 Å and 2 Pa at 3.63 Å [AgTe₄ tetrahedron, angles 103 to 116°]", "Pa": "6 Te (1 at 3.01, 2 at 3.09 and 3 at 3.14 Å) and 2 Ag at 3.63 Å [PaTe₆ octahedron, angles 84 to 99°]", "Te1": "1 Ag at 2.85 Å, 2 Pa at 3.09 Å and 3 Cs (2 at 3.85 and 1 at 3.99 Å)", "Te2": "3 Pa at 3.14 Å and 2 Cs at 3.82 Å", "Te3": "3 Ag (2 at 2.86 and 1 at 2.89 Å), 1 Pa at 3.01 Å and 2 Cs at 3.79 Å"}, "lowest_mixture_of_other_formulas": [{"formula": "Cs2Ag2PaTe4", "space_group": "C2/m", "share_of_atoms": 0.5, "formation_energy_eV_per_atom": -0.957, "structure_is_from": "Alexandria"}, {"formula": "CsPa2Te5", "space_group": "I4/mcm", "share_of_atoms": 0.444, "formation_energy_eV_per_atom": -1.154, "structure_is_from": "OQMD"}, {"formula": "Ag", "share_of_atoms": 0.056}], "energy_above_that_mixture_meV_per_atom": 3}, "notes_on_the_results": {"notes": ["Through its 4 Te, Ag shares edges with 2 Ag and 2 Pa, and corners with 2 Ag (Ag–Te–Ag 105°) and 1 Pa. Through its 6 Te, Pa shares edges with 2 Ag and 4 Pa, and a corner with 1 Ag. That count leaves out Cs.", "The relaxed crystal is itself among the listed phases, one from Alexandria.", "Spin–orbit coupling changes the gap by at most a third, and on average narrows the direct gaps by under a third of the least one, so the bands are taken not to be inverted by it. Its band edges weren't searched for again with spin–orbit coupling, so its gap with that may be too wide."]}, "run_times": {"relaxation_and_ground_state": ["The learned potential PET-MAD, first guess at the structure, which DFT may not use (12 atoms): 16 s on 4 vCPUs (AMD EPYC).", "r²SCAN+rVV10 single point (12 atoms, 24 k-points, spin-polarised): 1.8 min on 4 vCPUs (Intel Xeon).", "r²SCAN+rVV10 single point, 5 runs (spin-polarised, light settings): from 16 s (12 atoms, 80 k-points) to 1.7 min (24 atoms, 40 k-points) on 16 vCPUs, summing to 3.5 min.", "r²SCAN+rVV10 relaxation (12 atoms, 100 k-points, spin-polarised, 13 steps): 11 min on 16 vCPUs (Intel Xeon).", "r²SCAN+rVV10 single point, 8 runs (light settings): from 15 s (12 atoms, 72 k-points, spin-polarised) to 59 s (24 atoms, 36 k-points, spin-polarised) on 16 vCPUs, summing to 4.4 min.", "r²SCAN+rVV10 relaxation, 3 runs (spin-polarised): from 37 s (12 atoms, 216 k-points, 4 steps) to 1.9 min (24 atoms, 24 k-points, 8 steps) on 16 vCPUs, summing to 4.2 min.", "r²SCAN+rVV10 single point with band energies, 3 runs (24 atoms, spin-polarised): from 66 s (18 k-points, bands at 13 k-points) to 6.7 min (48 k-points, bands at 106 k-points) on 16 vCPUs, summing to 9.7 min.", "r²SCAN+rVV10+SOC single point with band energies (24 atoms, 18 k-points, bands at 13 k-points): 6.1 min on 16 vCPUs (Intel Xeon).", "Together these used 10 vCPU-hours."]}}